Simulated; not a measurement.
{"material": "a (001) superlattice of perovskite BaTiO₃ and BaSnO₃, with 1 and 1 planes of cations in turn, stress-free", "wanted": "its permittivity, soft modes and gap, as a capacitor's dielectric", "series": ["a (001) superlattice of perovskite BaTiO₃ and another oxide, with 1 and 1 planes of cations in turn, stress-free: that oxide changes", "a (hkl) superlattice of perovskite BaTiO₃ and BaSnO₃, with 1 and 1 planes of cations in turn, stress-free: the layers' plane changes", "a (001) superlattice of perovskite BaTiO₃ and BaSnO₃, stress-free: the number of planes of each changes"], "method": "Plane-wave PAW DFT in VASP 6.6.1 (a patched build, r10), at 0 K and without spin, in a neutral periodic cell, Ba₈Ti₄Sn₄O₂₄. It has a cutoff of 600 eV, mostly the GW potentials, a correction for Pulay stress, and 8 k-points, moved a quarter of a step off Γ. The learned potential PET-MAD searched for distortions from 34 shaken starts, and PBEsol relaxed its lowest 3 minima and went on from the lowest. Each functional relaxed the atoms and the lattice itself, and went on downhill wherever a vibration at Γ was unstable, alone or with a strain, whose stiffness was taken from the learned potential. So only distortions with this cell's period were tried. Force constants are by central differences: along all 117 directions in PBEsol, and along the soft and polar ones (13 in r²SCAN+rVV10 and 11 in the LDA) in the others, with PBEsol's between the rest. Optical permittivities and Born charges are by perturbation theory, which VASP doesn't have for meta-GGAs. So each permittivity that is labelled r²SCAN+rVV10 has that functional's structure and forces, but PBEsol's optical part and Born charges on that structure. For fields of 1 MV/cm, the atoms are relaxed at fixed strain under the field's forces on their zero-field Born charges, with the symmetry that the field leaves. Gaps are on a finer mesh through Γ. A hybrid's is for the r²SCAN+rVV10 structure, as PBEsol's gap there plus the hybrid's change from it on a coarse mesh. The dielectric-dependent hybrid is PBE0 with its share of exact exchange set to 1 over PBEsol's mean optical permittivity there.", "definitions": "Permittivities are relative and at fixed strain, for one domain with classical ions at 0 K, and have no part from moving walls, hopping defects or carriers. a, b and c are the conventional axes of the ideal perovskite structure, as this cell deforms them. Where it shears them, values along a, b and c are along the three perpendicular directions that lie nearest to them. A mean is a third of the trace. A numerical range is for every force constant being 0.1 eV/Å² stiffer or softer, and a permittivity is given as over a value where a direction that carries a dipole is too flat to resolve. The permittivity between two fields is the change in electric displacement over the change in field, each applied to the relaxed cell. An axis's soft mode is the lowest transverse vibration that gives at least a tenth of the ions' permittivity along it, or else the one that gives most. Where several give about a tenth, a slight change in the forces can change which that is. A negative frequency is an imaginary one. A polar distortion is one that allows a polarisation which the ions on their ideal sites wouldn't, and may be only a dopant's off-centring. Shifts are from the nearest ideal sites, less the anions' mean shift. Their polarisation has no part from the electrons, and includes that of the atoms that move around a dopant or vacancy, which isn't ferroelectricity. Space groups hold within 0.012 Å, and coordinations are Hoppe's effective ones. A cell's framework is the bonds of the cations on Ti's sites, up to 1.3 times each one's mean length. The cell counts as its phase while it keeps most of the ideal framework's bonds, gains few others, and keeps roughly its shape, so it may be tilted, distorted, or rebuilt around a dopant.", "known_errors": ["Against measurements, where the first method is judged by marks that were set beforehand. In these checks alone, a cell with any polar distortion counts as having a 1/ε of 0, since none of the measured crystals is ferroelectric.", "1/ε of titanates and KTaO₃ at room temperature, in r²SCAN+rVV10, PBEsol and the LDA: 5 values are off by a mean 46%, 61% and 32%, or with signs −43%, −61% and −12% (mark 20%). That misses. Scored again afterwards, with each polar cell's own permittivity: 5 values are off by a mean 36%, 42% and 32%, or with signs −33%, −41% and −12%.", "1/ε of rutile, titanates and BaZrO₃ under 50 K, in r²SCAN+rVV10, PBEsol and the LDA: 6 values are off by a mean 32%, 49% and 31%, or with signs −27%, −49% and −2.7% (mark 20%). That misses.", "1/ε between undoped oxides or their axes, in r²SCAN+rVV10, PBEsol and the LDA: 20 changes are off by 23%, 24% and 26% of their mean size (mark 50%); the sign is right in 20, 20 and 20 of 20 (mark 80%). That passes. Scored again afterwards, with each polar cell's own permittivity: 20 changes are off by 24%, 26% and 26% of their mean size; the sign is right in 20, 19 and 20 of 20.", "Whether a crystal, alloy or strained film is ferroelectric when cold, in r²SCAN+rVV10, PBEsol and the LDA: it's right in 17, 15 and 17 of 19 (mark 80%). That passes.", "SrTiO₃'s permittivity between ±1 MV/cm at room temperature, from a fit that is probably extrapolated, and which of two directions in rutile a field lowers more, in r²SCAN+rVV10, PBEsol and the LDA: 1 value is off by 39%, 54% and 17%, or with signs 39%, 54% and 17% (mark 30%); the sign is right in 1, 1 and 1 of 1 (mark 100%). That misses.", "Undoped oxides' soft modes at room temperature, in r²SCAN+rVV10, PBEsol and the LDA: 11 values are off by a mean 17%, 27% and 15%, or with signs −14%, −27% and −9% (mark 15%). That misses.", "Undoped oxides' lattice constants at room temperature, in r²SCAN+rVV10, PBEsol and the LDA: 12 values are off by a mean 0.2%, 0.3% and 1.2%, or with signs −0.2%, −0.3% and −1.2% (mark 0.5%). That passes.", "Undoped oxides' optical permittivity, which for the first method is PBEsol's on its structure, in r²SCAN+rVV10, PBEsol and the LDA: 7 values are off by a mean 15%, 16% and 15%, or with signs 15%, 16% and 15% (mark 10%). That misses.", "Undoped oxides' gaps, mostly optical ones, in HSE06, the dielectric-dependent hybrid, r²SCAN+rVV10, PBEsol and the LDA: 18 values are off by a mean 8%, 6%, 29%, 42% and 40%, or with signs −2.6%, 3.0%, −29%, −42% and −40% (mark 10%); 11 changes are off by 38%, 20%, 38%, 48% and 43% of their mean size (mark 50%); the sign is right in 10, 11, 10, 9 and 10 of 11 (mark 80%). That passes.", "No superlattice has a check against measurements.", "A ferroelectric cell's permittivity is that of one frozen domain. So a dopant or strain that makes it more polar can lower it here, and yet raise it at room temperature, by bringing the Curie point nearer. No such permittivity has a check against measurements.", "A finer k-mesh moved a soft mode's force constant by up to 0.1 eV/Å² in rutile, anatase and SrTiO₃, which is about 3% of a permittivity of 100, and 30% of one of 1,000. Equivalent axes can differ by as much. Four cases were repeated whole on finer meshes, which moved their gaps by under 1%.", "In the first 63 repeats in Quantum ESPRESSO, with other potentials, PBEsol's 1/ε differed by a median 3%. Soft crystals differed more: KTaO₃'s permittivity was about 330 here and 2,500 there, and BaO's 109 and 75.", "The learned potential slightly favours polar forms. Of the first 135 cells that were searched again from another seed, two ended lower, by 1 and 4 meV per formula unit. "], "static_permittivity_normal_to_the_layers": {"r²SCAN+rVV10": 25.8, "PBEsol": 29.1, "LDA": 27.7}, "static_permittivity_along_a_b_c": {"r²SCAN+rVV10": [22.7, 22.7, 25.8], "PBEsol": [25.2, 25.2, 29.1], "LDA": [27.7, 27.7, 27.7]}, "mean_static_permittivity": {"r²SCAN+rVV10": 23.7, "PBEsol": 26.5, "LDA": 27.7}, "principal_static_permittivities": {"r²SCAN+rVV10": [19.6, 25.8, 25.8], "PBEsol": [22.0, 28.4, 29.1], "LDA": [23.9, 27.7, 31.5]}, "optical_permittivity_along_a_b_c": {"PBEsol on the r²SCAN+rVV10 structure": [5.08, 5.08, 5.23], "PBEsol": [5.07, 5.07, 5.23], "LDA": [5.11, 5.11, 5.2]}, "normal to the layers": {"static_permittivity's_numerical_range": {"r²SCAN+rVV10": [25.5, 26.2], "PBEsol": [28.6, 29.7], "LDA": [27.3, 28.2]}, "permittivity_between_fields_of_±1_MV_per_cm": {"r²SCAN+rVV10": 25.9, "PBEsol": 29.0, "LDA": 27.8}, "polarisation_gained_in_each_field_uC_per_cm2": {"r²SCAN+rVV10": [2.2, 2.2], "PBEsol": [2.48, 2.48], "LDA": [2.37, 2.37]}, "energy_stored_in_each_field_J_per_cm3": {"r²SCAN+rVV10": [1.1, 1.1], "PBEsol": [1.23, 1.23], "LDA": [1.19, 1.19]}}, "soft_mode_along_a_b_c_per_cm": {"r²SCAN+rVV10": [272, 272, 151], "PBEsol": [127, 127, 139], "LDA": [131, 131, 146]}, "its_share_of_the_ions'_permittivity": {"r²SCAN+rVV10": [0.3, 0.3, 0.19], "PBEsol": [0.12, 0.12, 0.26], "LDA": [0.11, 0.11, 0.24]}, "the_cell's_lowest_and_highest_optical_vibration_per_cm": {"PBEsol": [57, 763]}, "gap_eV": {"r²SCAN+rVV10": 2.88, "PBEsol": 2.26, "LDA": 2.49, "HSE06": 3.9, "dielectric-dependent hybrid": 4.12}, "dielectric-dependent_hybrid's_share_of_exact_exchange": 0.195, "space_group": {"r²SCAN+rVV10": "Amm2, with a polar distortion", "PBEsol": "Amm2, with a polar distortion", "LDA": "Amm2, with a polar distortion"}, "a_b_c_A": {"r²SCAN+rVV10": [4.092, 4.092, 4.027], "PBEsol": [4.088, 4.088, 4.018], "LDA": [4.042, 4.042, 3.989]}, "angles_deg": {"r²SCAN+rVV10": [90.0, 90.0, 89.8], "PBEsol": [90.0, 90.0, 89.8], "LDA": [90.0, 90.0, 89.8]}, "volume_per_formula_unit_A3": {"r²SCAN+rVV10": 67.43, "PBEsol": 67.15, "LDA": 65.18}, "mean_polar_shift_of_Ti_along_a_b_c_A": {"r²SCAN+rVV10": [-0.14, -0.14, 0.0], "PBEsol": [-0.143, -0.143, 0.0], "LDA": [-0.121, -0.121, 0.0]}, "polarisation_of_the_ions'_shifts_by_formal_charges_uC_per_cm2": {"r²SCAN+rVV10": 14.5, "PBEsol": 15.2, "LDA": 13.1}, "mean_angle_at_the_anions_that_join_octahedra_deg": {"r²SCAN+rVV10": 175.2, "PBEsol": 175.0, "LDA": 175.7}, "what_explains_them_in_r²SCAN+rVV10": {"by_element": {"Ba": {"mean_bond_A": 2.875, "shortest_bond_A": 2.813, "coordination": 11.9, "largest_shift_A": 0.08, "mean_PBEsol_born_charge_along_a_b_c_e": [2.8, 2.8, 2.76]}, "Ti": {"mean_bond_A": 1.931, "shortest_bond_A": 1.854, "coordination": 4.8, "largest_shift_A": 0.2, "mean_PBEsol_born_charge_along_a_b_c_e": [5.52, 5.52, 5.73]}, "Sn": {"mean_bond_A": 2.057, "shortest_bond_A": 2.043, "coordination": 6.0, "largest_shift_A": 0.04, "mean_PBEsol_born_charge_along_a_b_c_e": [4.48, 4.48, 5.1]}, "O": {"largest_shift_A": 0.07, "mean_PBEsol_born_charge_along_a_b_c_e": [-2.6, -2.6, -2.72]}}, "framework's_bonds": {"ideal": 48, "lost": 0, "new": 0}, "valence_edge": {"over_the_mean_potential_at_the_oxygen_cores_eV": 122.0, "elements'_shares": {"O": 0.99}}, "conduction_edge": {"over_the_mean_potential_at_the_oxygen_cores_eV": 124.87, "elements'_shares": {"Sn": 0.41, "O": 0.3, "Ti": 0.29}}}, "changes": {"from": "perovskite BaTiO₃, stress-free", "1000 over the mean static permittivity": {"r²SCAN+rVV10": 21.6, "PBEsol": 19.8, "LDA": 24.9, "methods_agree_on_the_sign": "yes"}, "the gap, in eV": {"r²SCAN+rVV10": 0.13, "PBEsol": -0.06, "LDA": 0.36, "HSE06": 0.03, "dielectric-dependent hybrid": 0.24, "methods_agree_on_the_sign": "no"}}, "r²SCAN+rVV10_structure": {"cell_A": [[8.184, 0.016, 0.0], [0.016, 8.184, 0.0], [0.0, 0.0, 8.054]], "fractional_positions": {"Ba": "0.9972 0.9972 0.0053; 0.9972 0.9972 0.4947; 0.9972 0.4972 0.0053; 0.9972 0.4972 0.4947; 0.4972 0.9972 0.0053; 0.4972 0.9972 0.4947; 0.4972 0.4972 0.0053; 0.4972 0.4972 0.4947", "Ti": "0.2362 0.2362 0.2500; 0.2362 0.7362 0.2500; 0.7362 0.2362 0.2500; 0.7362 0.7362 0.2500", "Sn": "0.2500 0.2500 0.7500; 0.2500 0.7500 0.7500; 0.7500 0.2500 0.7500; 0.7500 0.7500 0.7500", "O": "0.2534 0.2534 0.0083; 0.0102 0.2521 0.2500; 0.2521 0.0102 0.2500; 0.2534 0.2534 0.4917; 0.0004 0.2498 0.7500; 0.2498 0.0004 0.7500; 0.2534 0.7534 0.0083; 0.0102 0.7521 0.2500; 0.2521 0.5102 0.2500; 0.2534 0.7534 0.4917; 0.0004 0.7498 0.7500; 0.2498 0.5004 0.7500; 0.7534 0.2534 0.0083; 0.5102 0.2521 0.2500; 0.7521 0.0102 0.2500; 0.7534 0.2534 0.4917; 0.5004 0.2498 0.7500; 0.7498 0.0004 0.7500; 0.7534 0.7534 0.0083; 0.5102 0.7521 0.2500; 0.7521 0.5102 0.2500; 0.7534 0.7534 0.4917; 0.5004 0.7498 0.7500; 0.7498 0.5004 0.7500"}}, "run_times": ["a search with the learned potential PET-MAD, 3 runs (20 to 40 atoms): 73 to 123 s each on 16 vCPUs (AMD EPYC, Intel Xeon).", "PBEsol relaxation in VASP, 4 runs (40 atoms): 201 to 498 s each on 32 vCPUs (AMD EPYC, Intel Xeon).", "PBEsol forces on displaced atoms in VASP, 2 runs (40 atoms): 1,803 to 2,010 s each on 32 vCPUs (AMD EPYC, Intel Xeon).", "r²SCAN+rVV10 relaxation in VASP (40 atoms): 1,819 s on 32 vCPUs (AMD EPYC).", "PBEsol permittivity and Born charges by perturbation theory in VASP, 2 runs (40 atoms): 3,058 to 3,757 s each on 32 vCPUs (AMD EPYC, Intel Xeon).", "r²SCAN+rVV10 forces on displaced atoms in VASP, 4 runs (40 atoms): 926 to 1,716 s each on 32 vCPUs (AMD EPYC, Intel Xeon).", "r²SCAN+rVV10 relaxation under constant forces in VASP (40 atoms): 916 s on 32 vCPUs (AMD EPYC).", "r²SCAN+rVV10 levels on a fine mesh in VASP (40 atoms): 1,253 s on 32 vCPUs (AMD EPYC).", "PBEsol relaxation under constant forces in VASP (40 atoms): 275 s on 32 vCPUs (AMD EPYC).", "PBEsol levels on a fine mesh in VASP, 2 runs (40 atoms): 444 to 710 s each on 32 vCPUs (AMD EPYC, Intel Xeon).", "LDA relaxation in VASP (40 atoms): 322 s on 32 vCPUs (Intel Xeon).", "LDA forces on displaced atoms in VASP (40 atoms): 1,284 s on 32 vCPUs (AMD EPYC).", "LDA permittivity and Born charges by perturbation theory in VASP (40 atoms): 2,893 s on 32 vCPUs (Intel Xeon).", "LDA relaxation under constant forces in VASP (40 atoms): 236 s on 32 vCPUs (Intel Xeon).", "LDA levels on a fine mesh in VASP (40 atoms): 490 s on 32 vCPUs (Intel Xeon).", "HSE06 single point in VASP, 3 runs (20 to 40 atoms): 410 to 1,586 s each on 32 vCPUs (AMD EPYC, Intel Xeon).", "dielectric-dependent hybrid single point in VASP (40 atoms): 1,050 s on 32 vCPUs (Intel Xeon).", "PBEsol relaxation in VASP, 7 runs (20 atoms): 140 to 409 s each on 16 vCPUs (AMD EPYC, Intel Xeon).", "PBEsol forces on displaced atoms in VASP, 4 runs (20 atoms): 578 to 845 s each on 16 vCPUs (AMD EPYC).", "r²SCAN+rVV10 relaxation in VASP, 2 runs (20 atoms): 628 to 1,662 s each on 16 vCPUs (AMD EPYC).", "PBEsol permittivity and Born charges by perturbation theory in VASP, 2 runs (20 atoms): 1,086 to 1,120 s each on 16 vCPUs (AMD EPYC, Intel Xeon).", "r²SCAN+rVV10 forces on displaced atoms in VASP, 4 runs (20 atoms): 716 to 1,218 s each on 16 vCPUs (AMD EPYC).", "LDA relaxation in VASP, 2 runs (20 atoms): 174 to 349 s each on 16 vCPUs (AMD EPYC, Intel Xeon).", "LDA forces on displaced atoms in VASP, 2 runs (20 atoms): 438 to 547 s each on 16 vCPUs (AMD EPYC).", "PBEsol levels on a fine mesh in VASP, 2 runs (20 atoms): 127 to 291 s each on 16 vCPUs (AMD EPYC, Intel Xeon)."]}